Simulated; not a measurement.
{"material": "Fm-3m TaN(100) on P4₂/mnm TaO₂(110)", "family": "joints between two conductors", "design": {"substrate": "TaO2", "film": "TaN Fm-3m", "fit": 1}, "method": "One abrupt interface between two stoichiometric slabs in vacuum, at 0 K, with the film strained to the substrate. Indices are on the axes of each space group's standard setting. Each crystal was relaxed beforehand in r²SCAN+rVV10 in VASP. The learned potential PET-MAD ranked its faces and endings, and with D3 chose the arrangement, and but for magnetic metals and some other magnets set the film's thinning and inner displacements and each slab's far face, which DFT holds as they are. r²SCAN+rVV10 in our DFT code (PAW, 480 eV, dipole correction) relaxed up to 6 Å on each side of the interface, and the same atoms of each slab alone, for up to three pairs of endings. The values are those of the pair with the highest work of separation less the cost of its two cuts, which is the potential's less what the bare slabs gain in DFT.", "check_against_measurements": {"summary": "The works were compared with published values for 30 pairs. The 6 pairs of solid elements, whose values rest on estimated surface energies, were 0.27 J/m² off (root mean square), but the 24 of a metal on a carbide, nitride or boride, mostly measured as liquid drops and then raised by 28% (the median by which the solid metals' calculated surface energies exceed their liquids' measured surface tensions), were 1.3 J/m² too high on average, and their differences hardly beat predicting none (1.15 against 1.26 J/m²). The work functions of 41 faces, nearly all of elements, were 0.31 eV off, and 0.11 eV too low on average. Works between other compounds, and the distance, are unchecked. About a fifth of the library was added after this comparison: most of its magnets, ordered alloys and semimetals, every crystal of over 24 atoms, and those with Pr, Nd or a noble gas.", "properties": {"work of separation": {"bar": "missed, with an error in a change of 1.18 J/m², against a bar of 0.45 and 1.44 for predicting no change", "least_change_taken_as_resolved": "1.45 J/m²"}, "contact potential": {"bar": "missed, with an error in a change of 0.41 eV, against a bar of 0.30 and 0.82 for predicting no change", "least_change_taken_as_resolved": "0.45 eV"}}}, "warnings": ["Nothing tests how far the two crystals would react in time, or whether this interface could be grown. Other faces, endings or oxygen contents can give very different values."], "caution": "Some of these results are doubtful; see the notes after them.", "substrate": {"formula": "TaO2", "space_group": "P4_2/mnm", "lattice_lengths_A": [4.948, 4.948, 2.853], "face": "(110)", "cells_in_the_ending": 1, "outer_planes_before_relaxing": "O, Ta₂O₂ at 1.5 Å", "on_the_relaxed_bare_face": "each element's outermost atom lies at a depth of 0.0 Å for O and 1.3 Å for Ta", "bare_work_function_eV": 4.13}, "film": {"formula": "TaN", "space_group": "Fm-3m", "lattice_lengths_A": [4.389, 4.389, 4.389], "face": "(100)", "cells_in_the_ending": 1, "outer_planes_before_relaxing": "TaN, TaN at 2.2 Å", "on_the_relaxed_bare_face": "each element's outermost atom lies at a depth of 0.0 Å for N and 0.5 Å for Ta", "note": "The lattice lengths are the unstrained crystal's, and the bare levels the strained film's.", "bare_work_function_eV": 3.03}, "fit": "10 cells of TaN(100) on 5 of TaO₂(110), with [01-3] along [1-10], in 99.8 Å² and 240 atoms; the film is strained by +2.8% and +0.9% in the plane and −0.5% along its normal", "values": {"work_of_separation_J_per_m2": 1.87, "shortest_distance_across_A": 1.97, "contact_potential_eV": -1.11}, "standard_errors": {}, "definitions": {"work_of_separation_J_per_m2": "The energy to part the interface into two relaxed slabs, with the film still strained.", "shortest_distance_across_A": "The shortest distance between an atom of the substrate and one of the film.", "contact_potential_eV": "The film's work function less the substrate's, on the bare faces that join."}, "search": ["the learned potential PET-MAD, with D3's dispersion, relaxed 32 placings, and has a work of separation of 1.74 J/m² for this one", "TaO₂ ends, before relaxing and in one cell of its face, in O, Ta₂O₂ at 1.5 Å", "TaN ends, before relaxing and in one cell of its face, in TaN, TaN at 2.2 Å"], "other_endings": [], "bonding": "shortest distance across 1.97 Å (Ta–O, the film's atom first); contacts within 1.17 times their covalent radii and 0.7 Å of both atoms' shortest: Ta–O 8.0 per nm² at 1.97–2.40 Å, N–Ta 3.0 per nm² at 2.03–2.71 Å, Ta–Ta 3.0 per nm² at 2.78–3.07 Å", "structure": {"cell_A": [[0.0, 6.998, 0.0], [-14.267, 0.0, 0.0], [0.0, 0.0, 40.32]], "symbols": "O Ta Ta O O O O Ta Ta O O O O Ta Ta O O O O Ta Ta O O O O Ta Ta O O O O Ta Ta O O O O Ta Ta O O O O Ta Ta O O O O Ta Ta O O O O Ta Ta O O O O Ta Ta O O O O Ta Ta O O O O Ta Ta O O O O Ta Ta O O O O Ta Ta O O O O Ta Ta O O O O Ta Ta O O O O Ta Ta O O O O Ta Ta O O O O Ta Ta O O O Ta N Ta N Ta N Ta N Ta N Ta N Ta N Ta N Ta N Ta N Ta N Ta N Ta N Ta N Ta N Ta N Ta N Ta N Ta N Ta N Ta N Ta N Ta N Ta N Ta N Ta N Ta N Ta N Ta N Ta N Ta N Ta N Ta N Ta N Ta N Ta N Ta N Ta N Ta N Ta N Ta N Ta N Ta N Ta N Ta N Ta N Ta N Ta N Ta N Ta N Ta N Ta N Ta N Ta N Ta N Ta N Ta N Ta N Ta N Ta N", "substrate_atoms": 120, "positions_from_the_learned_potential_A": [[-11.41, 0.0, 7.24], [-11.4, 3.49, 8.81], [-9.98, 6.99, 8.49], [-9.98, 2.08, 8.37], [-9.98, 4.9, 8.35], [-11.41, 6.99, 9.98], [-11.41, 3.5, 10.66], [-11.41, 7.0, 12.12], [-9.99, 3.5, 12.2], [-9.99, 5.49, 12.06], [-9.99, 1.5, 12.06], [-11.41, 3.5, 13.65], [-11.41, 0.0, 14.15], [-11.34, 3.49, 15.72], [-10.23, 6.99, 15.72], [-10.01, 1.93, 15.49], [-9.97, 5.06, 15.55], [-11.47, 6.9, 17.28], [-11.65, 3.44, 17.73], [-11.21, 6.8, 19.49], [-9.87, 3.31, 18.59], [-9.85, 5.33, 18.77], [-10.03, 1.35, 18.83], [-11.05, 3.6, 20.18], [-8.56, 0.0, 7.24], [-8.55, 3.49, 8.81], [-7.13, 6.99, 8.49], [-7.13, 2.08, 8.37], [-7.13, 4.9, 8.35], [-8.56, 6.99, 9.98], [-8.56, 3.5, 10.66], [-8.56, 7.0, 12.12], [-7.13, 3.5, 12.2], [-7.13, 5.49, 12.06], [-7.14, 1.5, 12.06], [-8.56, 3.5, 13.65], [-8.56, 0.0, 14.15], [-8.7, 3.48, 15.63], [-7.19, 0.01, 15.57], [-7.09, 2.03, 15.44], [-7.13, 4.95, 15.59], [-8.58, 0.11, 16.88], [-8.23, 3.1, 17.48], [-8.57, 6.9, 19.1], [-7.06, 3.61, 19.02], [-7.25, 5.51, 18.46], [-7.03, 1.24, 19.04], [-8.52, 3.04, 20.13], [-5.7, 0.0, 7.24], [-5.7, 3.49, 8.81], [-4.27, 6.99, 8.49], [-4.27, 2.08, 8.37], [-4.27, 4.9, 8.35], [-5.7, 6.99, 9.98], [-5.71, 3.5, 10.66], [-5.71, 7.0, 12.12], [-4.28, 3.5, 12.2], [-4.28, 5.49, 12.06], [-4.28, 1.5, 12.06], [-5.71, 3.5, 13.65], [-5.71, 0.0, 14.15], [-5.72, 3.48, 15.59], [-4.21, 0.01, 15.58], [-4.31, 2.05, 15.48], [-4.3, 4.96, 15.59], [-5.69, 0.09, 16.85], [-5.71, 3.4, 17.54], [-5.7, 6.77, 19.16], [-4.45, 3.6, 19.07], [-4.11, 5.58, 18.55], [-4.4, 1.51, 19.38], [-5.73, 4.82, 20.13], [-2.85, 0.0, 7.24], [-2.84, 3.49, 8.81], [-1.42, 6.99, 8.49], [-1.42, 2.08, 8.37], [-1.42, 4.9, 8.35], [-2.85, 6.99, 9.98], [-2.85, 3.5, 10.66], [-2.85, 7.0, 12.12], [-1.42, 3.5, 12.2], [-1.43, 5.49, 12.06], [-1.43, 1.5, 12.06], [-2.85, 3.5, 13.65], [-2.85, 0.0, 14.15], [-2.72, 3.5, 15.65], [-1.19, 0.02, 15.73], [-1.42, 1.96, 15.5], [-1.45, 5.09, 15.57], [-2.84, 0.13, 16.9], [-3.18, 3.25, 17.56], [-2.85, 0.01, 19.17], [-1.53, 3.53, 18.62], [-1.43, 5.49, 18.78], [-1.56, 1.49, 18.88], [-2.86, 3.74, 20.18], [-14.26, 0.0, 7.24], [-14.26, 3.49, 8.81], [-12.83, 6.99, 8.49], [-12.83, 2.08, 8.37], [-12.83, 4.9, 8.35], [-14.26, 6.99, 9.98], [-0.0, 3.5, 10.66], [-0.0, 7.0, 12.12], [-12.84, 3.5, 12.2], [-12.84, 5.49, 12.06], [-12.84, 1.5, 12.06], [0.0, 3.5, 13.65], [0.0, 0.0, 14.15], [-0.08, 3.51, 15.73], [-12.85, 0.0, 15.74], [-12.84, 2.05, 15.64], [-12.85, 4.94, 15.65], [-14.23, 0.05, 17.29], [-14.03, 3.44, 17.74], [-0.19, 7.0, 19.51], [-12.81, 3.39, 19.41], [-13.0, 5.45, 19.62], [-12.65, 1.36, 19.63], [-0.31, 3.22, 20.16], [-0.04, 0.55, 32.75], [-13.58, 5.45, 33.08], [-13.39, 5.47, 30.82], [-14.1, 0.57, 30.62], [-0.02, 0.58, 28.46], [-13.6, 5.48, 28.59], [-13.52, 5.32, 26.36], [-14.1, 0.46, 26.15], [-14.15, 0.54, 23.89], [-13.35, 5.47, 24.11], [-13.41, 5.58, 21.88], [-0.04, 0.67, 21.59], [-2.89, 1.95, 32.75], [-2.17, 6.85, 33.08], [-1.98, 6.87, 30.82], [-2.69, 1.97, 30.62], [-2.87, 1.98, 28.46], [-2.18, 6.88, 28.59], [-1.83, 6.72, 26.42], [-2.54, 1.83, 26.37], [-2.91, 1.91, 24.23], [-2.05, 6.81, 24.21], [-2.02, 6.77, 21.91], [-2.73, 1.84, 22.07], [-1.47, 4.75, 32.75], [-0.74, 2.65, 33.08], [-0.55, 2.67, 30.82], [-1.26, 4.77, 30.62], [-1.45, 4.78, 28.46], [-0.75, 2.68, 28.59], [-0.42, 2.6, 26.39], [-1.46, 4.54, 26.37], [-1.16, 4.77, 24.26], [-0.78, 2.55, 24.27], [-0.64, 2.7, 22.13], [-1.32, 4.74, 22.16], [-7.17, 0.55, 32.75], [-6.45, 5.45, 33.08], [-6.26, 5.47, 30.82], [-6.97, 0.57, 30.62], [-7.15, 0.58, 28.46], [-6.46, 5.48, 28.59], [-6.09, 5.35, 26.36], [-6.89, 0.44, 26.36], [-7.18, 0.6, 24.24], [-6.41, 5.47, 24.1], [-6.4, 5.6, 21.86], [-7.02, 0.61, 22.1], [-5.75, 3.35, 32.75], [-5.02, 1.25, 33.08], [-4.83, 1.27, 30.82], [-5.54, 3.37, 30.62], [-5.73, 3.38, 28.46], [-5.03, 1.28, 28.59], [-4.74, 1.18, 26.38], [-5.78, 3.14, 26.37], [-5.47, 3.29, 24.21], [-5.02, 1.16, 24.15], [-4.7, 0.95, 21.49], [-5.54, 3.18, 22.09], [-4.32, 6.15, 32.75], [-3.6, 4.05, 33.08], [-3.41, 4.07, 30.82], [-4.11, 6.17, 30.62], [-4.3, 6.18, 28.46], [-3.61, 4.08, 28.59], [-3.59, 3.85, 26.36], [-3.94, 6.07, 26.39], [-4.29, 6.12, 24.27], [-3.33, 4.11, 24.22], [-3.48, 3.82, 22.13], [-4.19, 5.98, 22.19], [-10.03, 1.95, 32.75], [-9.3, 6.85, 33.08], [-9.11, 6.87, 30.82], [-9.82, 1.97, 30.62], [-10.01, 1.98, 28.46], [-9.32, 6.88, 28.59], [-9.07, 6.76, 26.38], [-10.04, 1.79, 26.34], [-9.76, 2.04, 24.21], [-9.25, 6.88, 24.16], [-9.23, 6.91, 21.86], [-9.95, 1.94, 22.11], [-8.6, 4.75, 32.75], [-7.88, 2.65, 33.08], [-7.69, 2.67, 30.82], [-8.39, 4.77, 30.62], [-8.58, 4.78, 28.46], [-7.89, 2.68, 28.59], [-7.88, 2.49, 26.34], [-8.2, 4.69, 26.36], [-8.59, 4.78, 24.22], [-7.61, 2.78, 24.14], [-7.72, 2.56, 22.01], [-8.43, 4.79, 22.07], [-12.88, 3.35, 32.75], [-12.16, 1.25, 33.08], [-11.97, 1.27, 30.82], [-12.67, 3.37, 30.62], [-12.86, 3.38, 28.46], [-12.17, 1.28, 28.59], [-12.11, 1.19, 26.42], [-12.5, 3.34, 26.32], [-12.91, 3.31, 24.17], [-11.97, 1.28, 24.15], [-12.13, 1.15, 21.89], [-12.78, 3.36, 22.02], [-11.45, 6.15, 32.75], [-10.73, 4.05, 33.08], [-10.54, 4.07, 30.82], [-11.25, 6.17, 30.62], [-11.44, 6.18, 28.46], [-10.74, 4.08, 28.59], [-10.4, 4.03, 26.35], [-11.33, 6.1, 26.2], [-11.29, 6.15, 23.91], [-10.77, 4.02, 24.18], [-10.41, 4.03, 22.1], [-11.23, 6.05, 21.61]], "relaxed_positions_A": [[-11.41, 0.0, 7.24], [-11.4, 3.49, 8.81], [-9.98, 6.99, 8.49], [-9.98, 2.08, 8.37], [-9.98, 4.9, 8.35], [-11.41, 6.99, 9.98], [-11.41, 3.5, 10.66], [-11.41, 7.0, 12.12], [-9.99, 3.5, 12.2], [-9.99, 5.49, 12.06], [-9.99, 1.5, 12.06], [-11.41, 3.5, 13.65], [-11.41, 0.0, 14.15], [-11.32, 3.49, 15.74], [-10.23, 6.98, 15.73], [-9.99, 1.9, 15.52], [-9.96, 5.07, 15.56], [-11.47, 6.9, 17.27], [-11.68, 3.4, 17.75], [-11.17, 6.81, 19.49], [-9.89, 3.3, 18.56], [-9.88, 5.33, 18.81], [-9.99, 1.35, 18.82], [-11.07, 3.58, 20.21], [-8.56, 0.0, 7.24], [-8.55, 3.49, 8.81], [-7.13, 6.99, 8.49], [-7.13, 2.08, 8.37], [-7.13, 4.9, 8.35], [-8.56, 6.99, 9.98], [-8.56, 3.5, 10.66], [-8.56, 7.0, 12.12], [-7.13, 3.5, 12.2], [-7.13, 5.49, 12.06], [-7.14, 1.5, 12.06], [-8.56, 3.5, 13.65], [-8.56, 0.0, 14.15], [-8.71, 3.48, 15.66], [-7.22, -0.01, 15.59], [-7.1, 2.01, 15.47], [-7.1, 4.96, 15.56], [-8.59, 0.07, 16.9], [-8.23, 3.23, 17.55], [-8.49, 6.88, 19.13], [-7.05, 3.65, 19.12], [-7.19, 5.52, 18.43], [-7.06, 1.27, 19.05], [-8.58, 3.05, 20.14], [-5.7, 0.0, 7.24], [-5.7, 3.49, 8.81], [-4.27, 6.99, 8.49], [-4.27, 2.08, 8.37], [-4.27, 4.9, 8.35], [-5.7, 6.99, 9.98], [-5.71, 3.5, 10.66], [-5.71, 7.0, 12.12], [-4.28, 3.5, 12.2], [-4.28, 5.49, 12.06], [-4.28, 1.5, 12.06], [-5.71, 3.5, 13.65], [-5.71, 0.0, 14.15], [-5.71, 3.46, 15.64], [-4.2, 0.0, 15.6], [-4.32, 2.02, 15.46], [-4.32, 4.98, 15.57], [-5.7, 0.11, 16.85], [-5.72, 3.41, 17.58], [-5.68, 6.78, 19.14], [-4.44, 3.59, 19.12], [-4.13, 5.54, 18.5], [-4.36, 1.53, 19.42], [-5.64, 4.89, 20.16], [-2.85, 0.0, 7.24], [-2.84, 3.49, 8.81], [-1.42, 6.99, 8.49], [-1.42, 2.08, 8.37], [-1.42, 4.9, 8.35], [-2.85, 6.99, 9.98], [-2.85, 3.5, 10.66], [-2.85, 7.0, 12.12], [-1.42, 3.5, 12.2], [-1.43, 5.49, 12.06], [-1.43, 1.5, 12.06], [-2.85, 3.5, 13.65], [-2.85, 0.0, 14.15], [-2.74, 3.5, 15.68], [-1.22, 0.02, 15.69], [-1.45, 1.94, 15.5], [-1.47, 5.1, 15.58], [-2.84, 0.14, 16.93], [-3.21, 3.24, 17.58], [-2.87, -0.03, 19.17], [-1.54, 3.49, 18.58], [-1.44, 5.42, 18.75], [-1.55, 1.5, 18.84], [-2.84, 3.76, 20.2], [-14.26, 0.0, 7.24], [-14.26, 3.49, 8.81], [-12.83, 6.99, 8.49], [-12.83, 2.08, 8.37], [-12.83, 4.9, 8.35], [-14.26, 6.99, 9.98], [-0.0, 3.5, 10.66], [-0.0, 7.0, 12.12], [-12.84, 3.5, 12.2], [-12.84, 5.49, 12.06], [-12.84, 1.5, 12.06], [0.0, 3.5, 13.65], [0.0, 0.0, 14.15], [-0.11, 3.51, 15.76], [-12.85, 0.01, 15.7], [-12.86, 2.04, 15.63], [-12.86, 4.95, 15.65], [-14.23, 0.07, 17.24], [-14.02, 3.47, 17.76], [-0.26, 6.97, 19.3], [-12.81, 3.38, 19.42], [-13.03, 5.45, 19.7], [-12.58, 1.39, 19.59], [-0.3, 3.19, 20.18], [-0.02, 0.48, 32.8], [-13.56, 5.38, 33.13], [-13.37, 5.4, 30.88], [-14.08, 0.5, 30.68], [0.0, 0.51, 28.51], [-13.57, 5.41, 28.64], [-13.36, 5.42, 26.5], [-14.14, 0.52, 26.21], [-14.16, 0.54, 24.05], [-13.29, 5.5, 24.21], [-13.38, 5.61, 22.0], [0.02, 0.56, 21.22], [-2.87, 1.88, 32.8], [-2.14, 6.78, 33.13], [-1.96, 6.8, 30.88], [-2.66, 1.9, 30.68], [-2.85, 1.91, 28.51], [-2.16, 6.81, 28.64], [-1.83, 6.77, 26.5], [-2.52, 1.93, 26.39], [-2.85, 1.97, 24.22], [-2.06, 6.82, 24.27], [-1.81, 6.89, 22.04], [-2.72, 1.8, 22.03], [-1.44, 4.68, 32.8], [-0.72, 2.58, 33.13], [-0.53, 2.6, 30.88], [-1.24, 4.7, 30.68], [-1.42, 4.71, 28.51], [-0.73, 2.61, 28.64], [-0.42, 2.66, 26.42], [-1.5, 4.61, 26.42], [-1.07, 4.82, 24.33], [-0.74, 2.61, 24.28], [-0.53, 2.55, 22.13], [-1.27, 4.73, 22.26], [-7.15, 0.48, 32.8], [-6.42, 5.38, 33.13], [-6.24, 5.4, 30.88], [-6.94, 0.5, 30.68], [-7.13, 0.51, 28.51], [-6.44, 5.41, 28.64], [-6.08, 5.32, 26.45], [-6.81, 0.41, 26.41], [-7.15, 0.6, 24.31], [-6.34, 5.4, 24.16], [-6.45, 5.52, 21.84], [-6.93, 0.61, 22.17], [-5.72, 3.28, 32.8], [-5.0, 1.18, 33.13], [-4.81, 1.2, 30.88], [-5.52, 3.3, 30.68], [-5.7, 3.31, 28.51], [-5.01, 1.21, 28.64], [-4.72, 1.37, 26.5], [-5.96, 3.18, 26.37], [-5.38, 3.26, 24.27], [-4.93, 1.14, 24.28], [-4.76, 0.96, 21.48], [-5.42, 3.18, 22.14], [-4.3, 6.08, 32.8], [-3.57, 3.98, 33.13], [-3.38, 4.0, 30.88], [-4.09, 6.1, 30.68], [-4.28, 6.11, 28.51], [-3.58, 4.01, 28.64], [-3.57, 3.99, 26.41], [-4.01, 6.25, 26.41], [-4.26, 6.07, 24.29], [-3.27, 4.16, 24.28], [-3.4, 3.8, 22.2], [-4.23, 6.09, 22.25], [-10.0, 1.88, 32.8], [-9.28, 6.78, 33.13], [-9.09, 6.8, 30.88], [-9.8, 1.9, 30.68], [-9.98, 1.91, 28.51], [-9.29, 6.81, 28.64], [-9.11, 6.77, 26.46], [-10.09, 1.95, 26.4], [-9.8, 2.07, 24.27], [-9.19, 6.82, 24.21], [-9.23, 7.0, 21.95], [-9.92, 1.95, 22.13], [-8.58, 4.68, 32.8], [-7.85, 2.58, 33.13], [-7.66, 2.6, 30.88], [-8.37, 4.7, 30.68], [-8.56, 4.71, 28.51], [-7.86, 2.61, 28.64], [-7.87, 2.37, 26.39], [-8.2, 4.65, 26.45], [-8.54, 4.63, 24.36], [-7.6, 2.7, 24.1], [-7.65, 2.61, 21.9], [-8.48, 4.78, 22.17], [-12.86, 3.28, 32.8], [-12.13, 1.18, 33.13], [-11.94, 1.2, 30.88], [-12.65, 3.3, 30.68], [-12.84, 3.31, 28.51], [-12.14, 1.21, 28.64], [-12.17, 1.33, 26.45], [-12.43, 3.47, 26.38], [-12.89, 3.35, 24.27], [-11.97, 1.32, 24.19], [-12.24, 1.24, 21.96], [-12.75, 3.42, 22.12], [-11.43, 6.08, 32.8], [-10.7, 3.98, 33.13], [-10.52, 4.0, 30.88], [-11.22, 6.1, 30.68], [-11.41, 6.11, 28.51], [-10.72, 4.01, 28.64], [-10.46, 4.26, 26.4], [-11.35, 6.28, 26.2], [-11.32, 6.26, 23.9], [-10.73, 4.14, 24.23], [-10.4, 3.97, 22.14], [-11.22, 6.19, 21.56]], "largest_force_eV_per_A": 0.126}, "notes_on_the_results": {"warnings": ["The joined cell has rearranged, moving an atom of O in TaO₂ by 1.5 Å, and another search could end elsewhere."]}, "run_times": ["structure search with the learned potential PET-MAD and D3 (240 atoms): 650 s on 16 vCPUs (AMD EPYC).", "r²SCAN+rVV10 relaxation of a slab in our DFT code, 5 runs (120 to 240 atoms): 274 to 2,575 s each on 16 vCPUs (AMD EPYC, Intel Xeon).", "r²SCAN+rVV10 single point of a slab in our DFT code (240 atoms): 223 s on 60 vCPUs (Intel Xeon).", "r²SCAN+rVV10 single point of a slab in our DFT code, 2 runs (120 atoms): 89 to 101 s each on 16 vCPUs (AMD EPYC)."]}